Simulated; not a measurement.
{"material": "ZrRu₂ on α-Ga₂O₃(0001)", "family": "contacts to zinc oxide and gallium oxide", "design": {"semiconductor": "alpha-Ga2O3", "face": "(0001)", "contact": "ZrRu2"}, "name": "ZrRu₂ on α-Ga₂O₃(0001)", "semiconductor": "alpha-Ga2O3", "semiconductor_face": "(0001)", "contact": "ZrRu2", "contact_structure": "relaxed from COD 1539261", "contact_space_group": "P6_3/mmc", "spin": "none, so any magnetic order is left out", "terminating_element": null, "segregated_element": null, "method": "Periodic cells of alternating semiconductor and contact, each with two interfaces and its own orientation of the contact, which takes the strain. The learned potential PET-MAD chose each cell's endings and arrangement. Our DFT code then relaxed all but the semiconductor's middle in r²SCAN (PAW, 480 eV). A barrier joins r²SCAN's Fermi level to the bulk's HSE06 band edges through the electrostatic potential in that middle, with spin–orbit coupling in the valence edge. It and the interface energy are means of the cell's two interfaces. The interface energy is against the bulk semiconductor and the strained contact, whose strain energy is the learned potential's, at the chemical potentials given, which are in the middle of any range that is left free, and against the pure element for any added atoms. That with no reservoir has each cell at the potentials that favour it least, of those that the two crystals allow. A relaxation has settled once its forces are under 0.12 eV/Å and the next step promises under 0.03 eV, or once they are under 0.35 eV/Å and two steps have gained under 0.03 eV.", "check_against_measurements": {"summary": "This method failed its comparison with measurements on such contacts. Against published electron barriers of 28 contacts on ZnO and β-Ga₂O₃, it was 0.57 eV off (root mean square), and 0.28 eV too low on average. The difference between two contacts was 0.75 eV off, which is worse than the 0.25 eV of predicting none, as it makes barriers vary with the metal far more than measured ones do. Compounds and interface energies are unchecked. That comparison came before the search was made to favour stoichiometric faces, and a rerun of most of its cases was still worse than predicting none. The calculated gaps of ZnO and β-Ga₂O₃ are only 2.50 and 4.19 eV, against a measured 3.35 (as quoted in Allen's thesis, University of Canterbury, 2008) and 4.88 (as quoted by Mock et al., Physical Review B 96, 245205, 2017), so hole barriers are probably too low. So these values are this method's, and aren't known to be a real contact's.", "properties": {}}, "notes": ["every interface is clean and at 0 K; the search lets the outer 3 to 4 Å of each crystal mix, which for a reactive metal can take up most or all of the contact, as that may be only 11 Å thick", "the search is short and can miss the lowest arrangement, and the barriers have no image lowering or band bending", "the k-mesh is shifted to leave out the zone's centre, so states at a band's very edge aren't sampled; a negative barrier means that the Fermi level lies in the band, and its size is rough", "VASP supplied the band edges' small steps from the k-mesh to the true extrema, and the spin–orbit shift", "in choosing the cells, any more or less O than a stoichiometric face has was priced at whichever end of the semiconductor's range of chemical potentials favours it least"], "caution": "Some of these results are doubtful; see the notes after them.", "electron_barrier_eV": 0.72, "hole_barrier_eV": 3.91, "hse06_band_gap_eV": 4.62, "interface_energy_J_per_m2": -1.53, "interface_energy_with_no_reservoir_J_per_m2": 0.05, "values_are": "means over the cells", "cells_without_a_result": 0, "barrier_standard_error_eV": 0.9, "barrier_standard_error_is": "from the difference between a cell's two interfaces", "chemical_potentials_against_the_elements_eV": {"Ga": -2.59, "O": -1.72, "Zr": -0.61, "Ru": -0.3}, "cells": [{"contact_face": "(10-10)", "contact_strains_percent": [0.7, -3.0], "area_angstrom2": 43.0, "formula": "Ga42O66Ru25Zr18", "electron_barrier_eV": 0.72, "hole_barrier_eV": 3.91, "interface_energy_J_per_m2": -1.53, "rough_electron_barriers_at_the_semiconductors_upper_and_lower_faces_from_the_field_in_its_middle_eV": [-0.18, 1.62], "k_mesh": [6, 4, 1], "largest_force_eV_per_angstrom": 0.098, "relaxation_settled": true, "thickest_mixed_layer_angstrom": 2.3, "contact_atoms": 43, "contact_atoms_over_3.6_angstrom_from_the_semiconductors": 26, "structure_from_the_learned_potential": {"lattice_angstrom": [[4.984, 0.0, 0.0], [0.0, 8.633, 0.0], [2.042, -2.065, 42.543]], "species": ["Ru", "Ru", "Ru", "Ru", "Zr", "Zr", "Ru", "O", "Zr", "Zr", "O", "O", "Zr", "Ga", "O", "O", "Ga", "Ga", "Ga", "O", "O", "O", "O", "O", "O", "Ga", "Ga", "Ga", "Ga", "O", "O", "O", "O", "O", "O", "Ga", "Ga", "Ga", "Ga", "O", "O", "O", "O", "O", "O", "Ga", "Ga", "Ga", "Ga", "O", "O", "O", "O", "O", "O", "Ga", "Ga", "Ga", "Ga", "O", "O", "O", "O", "O", "O", "Ga", "Ga", "Ga", "Ga", "O", "O", "O", "O", "O", "O", "Ga", "Ga", "Ga", "Ga", "O", "O", "O", "O", "O", "O", "Ga", "Ga", "Ga", "Ga", "O", "O", "O", "O", "O", "O", "Ga", "Ga", "Ga", "Ga", "O", "O", "O", "O", "O", "O", "Ga", "Ga", "Ga", "Ga", "O", "O", "O", "O", "O", "O", "Zr", "Zr", "Zr", "O", "Ga", "Ga", "Ru", "Zr", "Ru", "Zr", "Ru", "Ru", "Ru", "Ru", "Ru", "Ru", "Zr", "Zr", "Ru", "Ru", "Zr", "Zr", "Ru", "Ru", "Ru", "Ru", "Ru", "Ru", "Zr", "Zr", "Ru", "Ru", "Zr", "Zr", "Ru", "Ru"], "cartesian_positions_angstrom": [[1.99, 0.889, -16.137], [1.959, 5.228, -16.092], [0.603, 7.425, -15.266], [3.179, 7.315, -15.016], [4.475, 1.386, -14.854], [4.5, 4.621, -14.634], [1.7, 3.034, -14.311], [3.243, 3.871, -13.064], [2.009, 0.784, -13.024], [2.078, 5.572, -12.929], [4.058, 0.966, -12.825], [0.135, 5.557, -12.683], [4.439, 7.477, -12.416], [0.022, 2.993, -12.222], [1.125, 8.14, -11.761], [2.98, 6.53, -11.344], [2.444, 1.485, -10.285], [4.932, 3.028, -9.711], [2.538, 7.033, -9.535], [1.761, 0.074, -9.052], [4.023, 1.47, -9.041], [1.524, 5.646, -9.005], [1.696, 2.75, -9.007], [4.274, 7.19, -9.006], [4.115, 4.444, -8.944], [0.017, 0.026, -8.134], [2.472, 4.306, -8.071], [4.977, 5.773, -7.765], [2.503, 1.429, -7.469], [0.771, 7.325, -6.774], [0.747, 1.325, -6.777], [0.968, 4.322, -6.748], [3.276, 5.643, -6.737], [3.471, 0.003, -6.733], [3.244, 2.984, -6.716], [0.005, 2.905, -5.886], [2.486, 7.172, -5.908], [4.984, -0.02, -5.3], [2.488, 4.335, -5.295], [1.738, 8.51, -4.505], [4.233, 1.564, -4.502], [1.516, 2.878, -4.498], [4.223, 4.187, -4.486], [1.73, 5.892, -4.487], [4.002, 7.19, -4.489], [2.492, 1.439, -3.657], [0.0, 5.755, -3.657], [0.0, 2.878, -3.064], [2.492, 7.194, -3.064], [0.757, 4.445, -2.24], [3.249, 2.75, -2.24], [0.979, 1.439, -2.24], [3.249, 0.128, -2.24], [0.757, 7.066, -2.24], [3.471, 5.755, -2.24], [2.492, 4.316, -1.417], [0.0, 0.0, -1.417], [2.492, 1.439, -0.823], [0.0, 5.755, -0.823], [4.228, 1.311, 0.0], [1.736, 3.006, 0.0], [4.005, 4.316, 0.0], [1.736, 5.627, 0.0], [4.228, 7.322, 0.0], [1.513, 8.633, 0.0], [0.0, 2.878, 0.823], [2.492, 7.194, 0.823], [2.492, 4.316, 1.417], [4.984, 8.633, 1.417], [3.249, 5.884, 2.24], [0.757, 4.188, 2.24], [3.471, 2.878, 2.24], [0.757, 1.567, 2.24], [3.249, 8.505, 2.24], [0.979, 7.194, 2.24], [0.0, 5.755, 3.064], [2.492, 1.439, 3.064], [0.0, 2.878, 3.657], [2.492, 7.194, 3.657], [1.732, 2.752, 4.515], [4.234, 4.436, 4.528], [1.515, 5.76, 4.52], [4.222, 7.06, 4.514], [1.738, 0.124, 4.51], [4.005, 1.449, 4.514], [2.492, 4.318, 5.304], [4.982, 8.633, 5.286], [0.001, 5.751, 5.898], [2.49, 1.441, 5.886], [0.77, 1.318, 6.749], [3.254, 5.621, 6.773], [3.472, 0.01, 6.749], [0.757, 7.31, 6.763], [0.98, 4.317, 6.786], [3.228, 3.0, 6.792], [4.977, 2.873, 7.522], [2.498, 7.197, 7.538], [0.004, 8.625, 8.111], [2.493, 4.33, 8.16], [4.299, 1.566, 8.983], [4.242, 4.217, 9.034], [1.712, 8.532, 8.975], [3.964, 7.232, 8.997], [1.715, 5.862, 9.048], [1.538, 2.87, 9.1], [2.581, 1.401, 9.733], [4.942, 5.823, 9.821], [0.036, 2.9, 10.359], [2.431, 7.253, 10.387], [3.249, 2.721, 11.101], [0.731, 7.124, 11.197], [3.038, 0.201, 11.212], [3.409, 5.825, 11.276], [0.559, 4.507, 11.461], [0.57, 1.843, 11.862], [2.383, 4.176, 12.15], [3.87, 1.242, 12.712], [4.942, 6.346, 12.841], [2.73, 2.79, 13.669], [2.505, 6.053, 14.064], [1.426, 0.152, 14.41], [3.94, 8.051, 14.814], [2.026, 3.495, 15.53], [4.018, 5.286, 15.856], [1.331, 6.756, 16.297], [0.208, 0.931, 16.616], [2.599, 0.891, 16.701], [4.073, 3.082, 17.342], [3.923, 7.403, 17.56], [2.723, 5.187, 18.213], [0.272, 5.177, 18.244], [1.519, 2.576, 18.858], [1.483, 8.085, 19.031], [3.996, 0.972, 18.935], [1.52, 5.296, 20.47], [4.0, 3.699, 20.442], [3.98, 6.841, 20.469], [0.211, 0.993, 21.192], [2.774, 0.994, 21.196], [1.505, 3.137, 21.956], [1.493, 7.46, 21.968], [0.202, 5.289, 22.745], [2.802, 5.289, 22.789], [3.984, 2.558, 23.46], [3.984, 8.063, 23.464], [1.472, 0.988, 23.524], [4.04, 5.291, 25.077], [1.492, 3.728, 24.944], [1.488, 6.826, 24.859], [2.759, 0.993, 25.689], [0.27, 1.027, 25.774]]}, "structure_relaxed_in_r2scan": {"lattice_angstrom": [[4.984, 0.0, 0.0], [0.0, 8.633, 0.0], [1.991, -2.007, 42.477]], "species": ["Ru", "Ru", "Ru", "Ru", "Zr", "Zr", "Ru", "O", "Zr", "Zr", "O", "O", "Zr", "Ga", "O", "O", "Ga", "Ga", "Ga", "O", "O", "O", "O", "O", "O", "Ga", "Ga", "Ga", "Ga", "O", "O", "O", "O", "O", "O", "Ga", "Ga", "Ga", "Ga", "O", "O", "O", "O", "O", "O", "Ga", "Ga", "Ga", "Ga", "O", "O", "O", "O", "O", "O", "Ga", "Ga", "Ga", "Ga", "O", "O", "O", "O", "O", "O", "Ga", "Ga", "Ga", "Ga", "O", "O", "O", "O", "O", "O", "Ga", "Ga", "Ga", "Ga", "O", "O", "O", "O", "O", "O", "Ga", "Ga", "Ga", "Ga", "O", "O", "O", "O", "O", "O", "Ga", "Ga", "Ga", "Ga", "O", "O", "O", "O", "O", "O", "Ga", "Ga", "Ga", "Ga", "O", "O", "O", "O", "O", "O", "Zr", "Zr", "Zr", "O", "Ga", "Ga", "Ru", "Zr", "Ru", "Zr", "Ru", "Ru", "Ru", "Ru", "Ru", "Ru", "Zr", "Zr", "Ru", "Ru", "Zr", "Zr", "Ru", "Ru", "Ru", "Ru", "Ru", "Ru", "Zr", "Zr", "Ru", "Ru", "Zr", "Zr", "Ru", "Ru"], "cartesian_positions_angstrom": [[1.999, 0.822, -16.126], [2.022, 5.18, -16.096], [0.667, 7.342, -15.073], [3.27, 7.279, -14.995], [4.506, 1.324, -14.773], [4.525, 4.582, -14.595], [1.727, 2.958, -14.294], [3.321, 3.808, -13.01], [2.069, 0.658, -12.956], [2.096, 5.508, -12.957], [4.107, 1.008, -12.751], [0.19, 5.486, -12.48], [4.51, 7.404, -12.335], [0.022, 2.898, -12.194], [1.034, 8.277, -11.56], [2.91, 6.576, -11.348], [2.468, 1.498, -10.264], [4.943, 3.03, -9.711], [2.507, 7.066, -9.548], [1.764, 0.1, -8.982], [4.025, 1.485, -8.97], [1.532, 5.673, -8.949], [1.698, 2.763, -8.964], [4.245, 7.193, -8.969], [4.127, 4.438, -8.903], [0.011, 0.031, -8.115], [2.473, 4.314, -8.052], [4.97, 5.779, -7.754], [2.501, 1.434, -7.473], [0.759, 7.329, -6.738], [0.75, 1.324, -6.73], [0.971, 4.331, -6.712], [3.276, 5.643, -6.699], [3.466, 0.015, -6.686], [3.234, 2.986, -6.672], [0.004, 2.907, -5.887], [2.482, 7.178, -5.905], [4.981, -0.015, -5.296], [2.489, 4.335, -5.291], [1.73, 8.508, -4.472], [4.233, 1.565, -4.469], [1.514, 2.885, -4.465], [4.222, 4.187, -4.458], [1.734, 5.89, -4.461], [4.003, 7.197, -4.458], [2.492, 1.439, -3.657], [0.0, 5.755, -3.657], [0.0, 2.878, -3.064], [2.492, 7.194, -3.064], [0.757, 4.445, -2.24], [3.249, 2.75, -2.24], [0.979, 1.439, -2.24], [3.249, 0.128, -2.24], [0.757, 7.066, -2.24], [3.471, 5.755, -2.24], [2.492, 4.316, -1.417], [0.0, 0.0, -1.417], [2.492, 1.439, -0.823], [0.0, 5.755, -0.823], [4.228, 1.311, 0.0], [1.736, 3.006, 0.0], [4.005, 4.316, 0.0], [1.736, 5.627, 0.0], [4.228, 7.322, 0.0], [1.513, 8.633, 0.0], [0.0, 2.878, 0.823], [2.492, 7.194, 0.823], [2.492, 4.316, 1.417], [4.984, 8.633, 1.417], [3.249, 5.884, 2.24], [0.757, 4.188, 2.24], [3.471, 2.878, 2.24], [0.757, 1.567, 2.24], [3.249, 8.505, 2.24], [0.979, 7.194, 2.24], [0.0, 5.755, 3.064], [2.492, 1.439, 3.064], [0.0, 2.878, 3.657], [2.492, 7.194, 3.657], [1.736, 2.753, 4.492], [4.23, 4.438, 4.502], [1.513, 5.756, 4.496], [4.225, 7.061, 4.492], [1.733, 0.125, 4.486], [4.004, 1.445, 4.492], [2.492, 4.318, 5.306], [4.981, 8.633, 5.293], [0.001, 5.751, 5.901], [2.489, 1.437, 5.888], [0.759, 1.32, 6.711], [3.248, 5.624, 6.729], [3.47, 0.0, 6.714], [0.758, 7.316, 6.726], [0.985, 4.308, 6.74], [3.233, 3.001, 6.754], [4.98, 2.876, 7.524], [2.493, 7.192, 7.548], [-0.002, 8.618, 8.116], [2.499, 4.332, 8.152], [4.281, 1.566, 8.941], [4.252, 4.225, 8.974], [1.716, 8.539, 8.933], [3.964, 7.22, 8.952], [1.712, 5.867, 8.984], [1.522, 2.858, 9.03], [2.574, 1.409, 9.735], [4.947, 5.825, 9.845], [0.035, 2.903, 10.344], [2.425, 7.258, 10.389], [3.238, 2.758, 11.046], [0.726, 7.104, 11.144], [3.028, 0.216, 11.181], [3.418, 5.835, 11.24], [0.588, 4.481, 11.367], [0.561, 1.803, 11.806], [2.387, 4.202, 12.134], [3.864, 1.258, 12.702], [4.913, 6.441, 12.883], [2.735, 2.826, 13.648], [2.452, 6.058, 14.073], [1.429, 0.097, 14.386], [3.932, 8.1, 14.742], [2.138, 3.423, 15.596], [4.013, 5.306, 15.86], [1.316, 6.759, 16.338], [0.153, 0.926, 16.535], [2.524, 0.885, 16.722], [4.093, 3.081, 17.457], [3.928, 7.409, 17.61], [2.736, 5.189, 18.217], [0.29, 5.206, 18.27], [1.518, 2.572, 18.88], [1.486, 8.073, 19.091], [4.031, 0.952, 18.944], [1.529, 5.297, 20.482], [3.99, 3.713, 20.439], [3.981, 6.828, 20.489], [0.212, 0.988, 21.197], [2.768, 0.984, 21.18], [1.506, 3.134, 21.949], [1.49, 7.452, 21.979], [0.203, 5.28, 22.781], [2.793, 5.283, 22.825], [3.988, 2.554, 23.419], [3.98, 8.065, 23.424], [1.485, 1.002, 23.54], [4.021, 5.294, 25.105], [1.49, 3.71, 24.922], [1.501, 6.842, 24.844], [2.751, 0.997, 25.684], [0.242, 0.986, 25.763]]}}], "notes_on_the_results": {"notes": ["in cell 1 one or more of the contact's atoms have at least four O neighbours, as in their oxide, which the mixed layer's thickness can miss; the barrier is that of this reacted interface", "at electron barriers under 0.27 eV the Fermi level is inside r²SCAN's own conduction band, whose electrons may hold the barrier up", "in its cell the two crystals have mixed, so the interface isn't abrupt: the barrier there is that of the mixed layer found, and not of the contact's own crystal and face, and the interface energy includes the heat of that reaction, as far as this thin cell and short search let it go", "the search could add or remove atoms at the chemical potentials given, as if from a reservoir, and the interface energy includes what that gained; had the two crystals been their only source, with pure elements left over, the same cells would give 0.05 J/m², or less if those elements reacted in turn"]}, "run_times": ["structure search with the learned potential PET-MAD, 2 runs (151 to 157 atoms): 790 to 906 s each on 16 vCPUs (AMD EPYC).", "r²SCAN relaxation in our DFT code (151 atoms): 356 s on 16 vCPUs (AMD EPYC).", "r²SCAN single point in our DFT code (151 atoms): 1,055 s on 16 vCPUs (AMD EPYC)."]}